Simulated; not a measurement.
{"formula": "Ta2Sb2S7", "space_group": "Imm2", "property": "point defect", "of": {"defect": "S vacancy", "site": ["S", "4d", 0, 0.3072, 0.1767]}, "method": {"name": "DD-RSH-CAM supercell at one k-point, with the atoms held where r²SCAN+rVV10 left them after a search in PBEsol, and corrected for its size", "program": "VASP 6.6.1, with our DFT code for the band gap and the permittivities, and pydefect 0.10.1 for the correction", "known_error": "Seven anion vacancies' levels were 0.2 eV from measured ones on average."}, "notes": ["Charges from +2 to −2 were calculated, in a supercell of 55 atoms whose images lie 12.2 Å apart. There, at one mean-value k-point, away from Γ, VASP relaxed 13 defect structures with PBEsol, and then, with r²SCAN+rVV10, the best at each charge that the defect held. A relaxation stops, often at its first step in the second functional, once it is predicted to gain under 4 meV more in the first or 8 meV in the second, and that gain is counted. One that runs out of steps may have up to 50 meV left. The size correction (after Kumagai and Oba) uses a static permittivity of 10 to 81 by axis. Of three sites it is on the one that is lowest at a charge of 0, by 1.95 and 2.07 eV in PBEsol. Its other charges were started only there, and on another site its levels may differ. Of the four sites that S has, only three were calculated."], "caution": "Some of these results are doubtful; see the notes after them.", "values": {"host_band_gap_eV": 0.67, "stable_charges": [0], "transition_levels": []}, "structure": {"cell": {"a": 3.467, "b": 13.276, "c": 12.176}, "sites": [["Ta", "2a", 0, 0, 0], ["Ta", "2b", 0, 0.5, 0.2583], ["Sb", "4d", 0, 0.2009, 0.5314], ["S", "2a", 0, 0, 0.6011], ["S", "4d", 0, 0.1147, 0.8477], ["S", "4d", 0, 0.3072, 0.1767], ["S", "4d", 0, 0.3909, 0.5844]], "relaxed_in": "r²SCAN+rVV10", "starting_structure": "a calculated one from the Alexandria database"}, "ground_state": {"method": "r²SCAN+rVV10", "program": "our DFT code", "energy_above_hull_meV_per_atom": 108, "magnetic_order": "none"}, "notes_on_the_results": {"notes": ["VASP then ran DD-RSH-CAM on two of the defect's structures and on the perfect cell, with the atoms held. Those are the states that were stable in r²SCAN or might become so, and the hybrid hasn't tested any other charge. The valence-band top is the perfect cell's highest level, moved by r²SCAN's step from its k-point to the true top, and the gap of 0.7 eV is DD-RSH-CAM's by our DFT code. These values leave out spin–orbit coupling, which narrows the ground state's gap by 0.02 eV. DD-RSH-CAM's share of exact exchange falls from 100% at short range to 8% at long range, which is the inverse of the crystal's electronic permittivity, and is half way between at 0.4 Å. Where a band edge is made of d levels whose shell isn't full, DD-RSH-CAM's gap can be far too wide: by 1 to 3 eV in the monoxides from MnO to NiO (Liu et al., 2020, J. Phys.: Condens. Matter 32, 015502). In our tests it is 0.7 eV too wide in TiO₂, whose shell is empty, and in LiCoO₂, whose cobalt has no moment, it is 6.5 eV where HSE06 gives 4.2.", "The defect is neutral at every Fermi level, with no level found in the gap. No positive state was found to be stable in the gap. No negative state was found to be stable in the gap (though the crossing (0/−2) lies only 0.05 eV inside the conduction band).", "Counting from the valence-band top, the study from r²SCAN+rVV10's energies, in HSE06's gap of 0.7 eV, has (0/−2) unsettled at 0.65 eV.", "At a charge of 0, its 2 nearest Sb (at first 2.48 Å away) move about 0.15 Å inwards, its nearest Ta (at first 2.75 Å away) moves about 0.35 Å outwards, and its 2 nearest S (at first 2.90 Å away) move about 0.1 Å inwards.", "The remaining notes are on the crystal's structure and ground state.", "In r²SCAN+rVV10, a gap as narrow as this crystal's is often half the real one, or less."]}, "run_times": {"this_property": ["Our DFT code, r²SCAN DFPT permittivity and Born charges with their ground state (11 atoms, 135 k-points, further k-points of its own for the field's response): 71 s on 16 vCPUs (Intel Xeon).", "Our DFT code, RPA@r²SCAN dielectric matrix at one q-point with its ground state (11 atoms, 3 k-points, 1,169 empty bands, 150 eV screening cutoff): 51 s on 16 vCPUs (Intel Xeon).", "Our DFT code, DD-RSH-CAM single point, 2 runs (11 atoms, 81 k-points): 2.0 to 3.4 min each on 16 vCPUs (Intel Xeon).", "Our DFT code, DD-RSH-CAM's screened stand-in single point with band energies (11 atoms, 81 k-points, bands at 6 k-points): 4.8 min on 16 vCPUs (Intel Xeon).", "Our DFT code, r²SCAN single point, 2 runs (11 atoms): 8 s (48 k-points) and 16 s (135 k-points) on 4 vCPUs (AMD EPYC).", "Our DFT code, r²SCAN single point with band energies (11 atoms, 81 k-points, bands at 102 k-points): 15 s on 16 vCPUs (AMD EPYC).", "Our DFT code, r²SCAN single point with band energies, 2 runs (11 atoms, 81 k-points): 17 s (bands at 4 k-points) and 24 s (bands at 41 k-points) on 4 vCPUs.", "Our DFT code, HSE06 single point with band energies (11 atoms, 81 k-points, bands at 7 k-points): 3.1 min on 16 vCPUs (Intel Xeon).", "Our DFT code, HSE06 single point (11 atoms, 81 k-points): 1.7 min on 16 vCPUs (Intel Xeon).", "Our DFT code, r²SCAN DFPT Γ-point phonons, permittivity and Born charges with their ground state (11 atoms, 135 k-points, further k-points of its own for the field's response): 3.1 min on 16 vCPUs (Intel Xeon).", "Our DFT code, r²SCAN DFPT Γ-point phonons with their ground state (11 atoms, 640 k-points): 7.6 min on 16 vCPUs (Intel Xeon).", "pydefect, finite-size charge corrections, 12 runs: 1 to 3 s each on 4 vCPUs (AMD EPYC), summing to 27 s.", "Its runs, timed or not, include those on the perfect crystal, and the semilocal search for the defect's structures."]}}